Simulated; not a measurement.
{"formula": "Zr3PdAl3Ge2", "space_group": "P-62m", "property": "optical response and colour of a metal", "method": {"name": "r²SCAN", "program": "dft", "known_error": "In our tests on 21 metals, its reflectance near 633 nm missed the measured one by 4 percentage points in the median, but by 19 to 28 in copper, TiN and AuAl₂, and in an earlier test by 38 in VN."}, "notes": ["The spectrum is that of independent particles, without local fields or spin–orbit coupling. The free electrons' damping isn't calculated, but taken as 0.1 eV. The transitions between bands are smeared by 0.1 eV, and their lifetimes, which would smooth peaks and dips, are left out.", "A reflectance is a flat surface's at normal incidence, and the colour is that of its mirror reflection in daylight. They and ε are means over polarisations. The film is free-standing and has that mean ε, and the sunlight is AM1.5G. The sphere is far smaller than the wavelength, and a value for a range is a mean over photon energy. The dip is the lowest clear local minimum from 390 to 750 nm, and its place is only rough.", "These are the figures of the magnetic order that is given, and can change much with that order. The plasma energy and colour can be far off if the moments are false.", "The lowest plasmon is taken as the first energy at which ε₁ rises through zero with an ε₂ under 2, or under 5 if that zero is sharp. The strongest peak of energy loss can lie far higher. Over 8 eV ε₁ often grazes zero, so the plasmon can be many eV wide, and another zero could have counted. Its energy hasn't been tested against measurement."], "caution": "The crystal's structure or ground state is in some doubt; see the notes after the results.", "structure": {"cell": {"a": 6.81, "c": 3.914}, "sites": [["Zr", "3f", 0.4129, 0, 0], ["Pd", "1a", 0, 0, 0], ["Al", "3g", 0.7581, 0, 0.5], ["Ge", "2d", "1/3", "2/3", 0.5]], "relaxed_in": "r²SCAN", "starting_structure": "a calculated one from the Alexandria database"}, "values": {"unscreened_plasma_energy_of_free_electrons_eV": 2.59, "least_unscreened_plasma_energy_over_polarisations_eV": 2.14, "polarisation_of_plasmon_and_onset": "across c", "lowest_plasmon_eV": 17.21, "interband_onset_eV": null, "reflectance_percent": {"450 nm": 48, "550 nm": 51, "633 nm": 55, "650 nm": 55}, "permittivity_at_633_nm": {"ε1": 4.6, "ε2": 26}, "dip_in_reflectance": {"wavelength_nm": 480, "reflectance_percent": 46}, "interband_ε2": {"0.5 eV": 56, "0.75 eV": 37, "1 eV": 28, "1.25 eV": 29, "1.5 eV": 22, "2 eV": 25, "3 eV": 18, "5 eV": 11}, "colour_CIELAB": {"L*": 77, "a*": 3, "b*": 5, "C*": 6}, "sunlight_absorbed_by_an_opaque_piece_percent": 46, "daylight_through_a_10_nm_film_percent": 23, "width_of_hyperbolic_range_eV": 0.0, "absorption_of_a_small_sphere_in_water_um2_per_um3": {"400 to 700 nm": 12, "700 to 1350 nm": 4.4}, "mean_interband_ε2_from_800_to_2500_nm": 32}, "ground_state": {"method": "r²SCAN", "program": "dft", "energy_above_hull_meV_per_atom": 70, "magnetic_order": "ferromagnetic"}, "notes_on_the_results": {"notes": ["The free electrons' plasma energy is 2.59 eV (2.8 across c and 2.1 along c). The plasmon is given for light polarised across c, where the crystal conducts best. That polarisation's ε₁ first rises through zero at 0.73 eV, but with an ε₂ of 43 that is too damped to count as a plasmon. The lowest zero that is sharp, or has little loss, is the plasmon at 17.21 eV.", "Up to 8 eV, the mean ε₂ of the transitions between bands has a local peak of 21 at 3.2 eV. For light polarised across c, the ε₂ of the transitions between bands is already over 1 at 0.3 eV, the lowest energy that is looked at, so no onset is given. A clear window, in which it stays under 1 just above the plasmon, is looked for only where the plasmon lies under 5 eV.", "At 633 nm, by axis, ε is 1.5 + 29i across c and 11 + 19i along c. Depending on the polarisation, it reflects 59% across c and 48% along c, a contrast of 11 points.", "The absorption of a small sphere of it in water has no strong, clear peak between 0.5 and 5 eV, but rises to 48 μm² per μm³ by 5 eV. The sphere's plasmon needs ε₁ near −3.5 and a small ε₂.", "From 0.3 eV, the lowest energy that is looked at, to 0.73 eV, ε₁ is negative for one polarisation and positive for another, and that is the widest of several such stretches. But to count as hyperbolic it has to be larger in size than ε₂ in both, and no such range is 0.05 eV wide. Within that stretch it comes nearest at 0.30 eV, where ε is −19 + 96i across c and 17 + 69i along c.", "The remaining notes are on the crystal's structure and ground state.", "DFT often gives a metal weak moments that the real one lacks, so this one's may not be real."]}, "run_times": {"this_property": ["r²SCAN single point with independent-particle optics (9 atoms, 832 k-points, 114 bands, k·p interpolation between the k-points, spin-polarised): 3.6 min on 4 vCPUs (AMD EPYC)."]}}